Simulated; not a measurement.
{"formula": "ZrMn6Sn6", "space_group": "P6/mmm", "property": "magnetic ground state among collinear orders", "method": {"name": "r²SCAN", "program": "dft", "known_error": "On metals of V to Ni other than oxides and halides in our tests, it told rightly whether a magnet has a net moment or is an antiferromagnet in 82 of 96, made strong magnets' net moments 14% too large on average, and gave moments to 13 of 22 that have no magnetic order. Its competing phases and elements may have used one too. Put on one zero, their energies agreed within 0.13 meV per atom in nine of ten, but about one magnetic run in fifty ended in another state."}, "notes": ["The moments are spins alone, and a site's is that within a sphere whose radius is about 0.4 of its atom's shortest bond.", "A label such as Sn2 counts that element's sites, in the structure's order.", "The values with spin–orbit coupling rest on a further run, with no atom moved and the spins started along c. All the others leave it out.", "r²SCAN can give a metal moments that are too large, or that the real one lacks, and can choose the wrong order.", "r²SCAN's large moments on Mn made several metals' volumes over 5% too large in our tests."], "caution": "Some of these results are doubtful; see the notes after them.", "structure": {"cell": {"a": 5.562, "c": 9.138}, "sites": [["Zr", "1a", 0, 0, 0], ["Mn", "6i", 0.5, 0, 0.2453], ["Sn", "2c", "1/3", "2/3", 0], ["Sn", "2d", "1/3", "2/3", 0.5], ["Sn", "2e", 0, 0, 0.3286]], "relaxed_in": "r²SCAN", "starting_structure": "a calculated one from the Materials Project"}, "values": {"magnetic_order": "antiferromagnetic", "kind_of_order_is_decided_in_this_method": true, "net_moment_μB_per_formula_unit": 0.0, "site_moments_μB": {"Mn": [3.63, -3.63], "Sn2": [0.1, -0.1], "Sn3": [0.15, -0.15]}, "with_spin_orbit": {"sizes_of_spin_moments_μB": {"Mn": 3.6, "Sn": {"from": 0.0, "to": 0.15}}}, "without_it_on_the_same_k_points": {"sizes_of_spin_moments_μB": {"Mn": 3.6, "Sn": {"from": 0.0, "to": 0.15}}}, "list_of_orders": [{"order": "the ground state's order (spins opposed in none of the Mn–Mn pairs at 2.79 Å, all at 4.49 Å and none at 4.63 Å)", "energy_meV_per_magnetic_atom": -24}, {"order": "parallel spins", "energy_meV_per_magnetic_atom": 0}, {"order": "spins opposed in none of the Mn–Mn pairs at 2.79 Å, all at 4.49 Å and all at 4.63 Å", "energy_meV_per_magnetic_atom": 11.0}, {"order": "spins opposed in none of the Mn–Mn pairs at 2.79 Å, none at 4.49 Å and all at 4.63 Å", "energy_meV_per_magnetic_atom": 25}]}, "measured": ["The measured ordered moment of its Mn atoms is 2.11 μB, at 2 K, by neutron diffraction (Mazet et al., Journal of Alloys and Compounds, 1999). The order that was measured isn't listed here, so this moment says nothing for or against the calculated order.", "An ordered moment that is measured by neutrons includes the orbital part, and in an antiferromagnet is lowered by zero-point fluctuations of the spins, while a calculated one is the spin within a sphere."], "ground_state": {"method": "r²SCAN", "program": "dft", "energy_above_hull_meV_per_atom": 7}, "notes_on_the_results": {"notes": ["By their coarse meshes of k-points, the list's energies can be several meV off.", "Spins are parallel out to 2.78 Å, and opposed in all of the Mn–Mn pairs at 4.48 Å and in none at 4.65 Å. The spins form (001) layers 4.5 to 4.7 Å apart, two up and two down.", "This is the lowest state found from 13 collinear starts. The list's distances and energies, per Mn, are from rougher runs with fewer k-points, on the structure relaxed from parallel spins. With the two compared states relaxed and with the full k-points, this state lies 25 meV per Mn below parallel spins. The list leaves out further states, from +35 up."]}}